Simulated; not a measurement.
{"formula": "ZrRh3", "space_group": "Pm-3m", "property": "the elastic constants, and the bulk, shear and Young's moduli, in a hybrid", "method": {"name": "small strains in a hybrid, starting from the crystal as relaxed in r²SCANh", "program": "dft", "run_in": "r²SCANh", "as_run": ["The DFT code strained the relaxed crystal in r²SCANh. Its stresses are corrected for a coarse k-mesh by runs of r²SCAN. r²SCAN has next to no gap there, so that correction is rough. With unscreened exchange a metal's shear constants may be further off."], "in_general": "The crystal is strained slightly along each independent direction, in the hybrid that relaxed it and its own magnetic order. Each cell's atoms are relaxed on a coarse k-mesh, and r²SCAN's change of stress on a fine one corrects for that, except in a magnetic or correlated insulator, or where a strain nearly closes r²SCAN's gap. The moduli are Hill's means at 0 K. The DFT code relaxes the crystal and each strained cell's atoms, and gives the stresses. Our own scripts combine them and fit the constants.", "caveats": ["Those differ slightly, which adds to the error of any difference between the runs, and can by itself fail a check."]}, "caution": "Some of these results are doubtful; see the notes after them.", "structure": {"cell": {"a": 3.916}, "sites": [["Zr", "1a", 0, 0, 0], ["Rh", "3c", 0, 0.5, 0.5]], "relaxed_in": "r²SCANh", "starting_structure": "a measured one from the Crystallography Open Database"}, "values": {"bulk_modulus_in_GPa": 239, "shear_modulus_in_GPa": 132, "Young's_modulus_in_GPa": 335}, "notes_on_the_results": {"notes": ["The DFT code strained the relaxed crystal in r²SCANh. Its stresses are corrected for a coarse k-mesh by runs of r²SCAN. r²SCAN has next to no gap there, so that correction is rough. With unscreened exchange a metal's shear constants may be further off.", "Elastic constants in GPa (atoms relaxed under strains of about 2%): C₁₁ = 370, C₁₂ = 173, C₄₄ = 161.", "A polycrystal, by Hill's mean: bulk modulus 239 GPa, shear modulus 132 GPa, Young's modulus 335 GPa, Poisson's ratio 0.27.", "With 686 k-points on the coarse mesh in place of 500, the bulk and shear moduli are 239 and 131 GPa, and single strains' stiffnesses move by up to 2%.", "Held at the hybrid's lattice and not its own, and with its atoms relaxed, r²SCAN gives a bulk modulus of 241 GPa and a shear modulus of 125 GPa."], "on_the_method": {"caveats": ["With 686 k-points on the coarse mesh in place of 500, the bulk and shear moduli are 239 and 131 GPa, and single strains' stiffnesses move by up to 2%."]}}, "run_times": {"this_calculation": ["r²SCAN relaxation in a fixed cell for the elastic constants, 3 runs (4 atoms, 19×19×19 k-mesh, 1 step): 4 to 12 s each on 16 vCPUs (AMD EPYC), summing to 28 s.", "r²SCANh relaxation in a fixed cell for the elastic constants, 2 runs (4 atoms, 500 k-points, 1 step): 72 to 87 s each on 16 vCPUs.", "r²SCAN single point for the elastic constants, 4 runs (4 atoms): from 4 s (500 k-points) to 5 s (686 k-points) on 4 vCPUs (AMD EPYC), summing to 18 s.", "r²SCAN single point for the elastic constants, 2 runs (4 atoms, 19×19×19 k-mesh): 8 to 10 s each on 16 vCPUs (AMD EPYC).", "r²SCANh single point for the elastic constants, 2 runs (4 atoms, 686 k-points): 49 to 59 s each on 16 vCPUs (AMD EPYC).", "Together these used 85 vCPU-minutes."]}}